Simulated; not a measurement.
{"formula": "BaCu6Si2", "space_group": "P4/mmm", "property": "plasma frequency and Fermi velocity", "method": {"name": "r²SCAN", "program": "The DFT code and BoltzTraP2 26.3.1", "known_error": "In our tests on 28 metals, its plasma frequencies missed the measured ones by 13% in the median and were mostly too high, most of all in the magnets Fe and FeSn, at 1.7 and 2.6 times the measured."}, "notes": ["BoltzTraP2 interpolated the bands from 324 irreducible k-points. The sums over the Fermi surface are at 300 K, without spin–orbit coupling. The plasma frequency is Drude's, unscreened. All electrons are taken to have one mean free path λ, which isn't calculated. Correlations that make electrons heavier are left out."], "values": {"plasma_frequency_eV": 5.0, "rms_fermi_velocity_1e5_m_per_s": 6.67, "resistivity_times_mean_free_path_1e-16_ohm_m2": 13.6, "lowest_plasma_frequency_eV": 3.09, "highest_plasma_frequency_eV": 5.72, "resistivity_times_mean_free_path_along_best_axis_1e-16_ohm_m2": 10.4, "resistivity_times_mean_free_path_along_worst_axis_1e-16_ohm_m2": 34.7}, "structure": {"cell": {"a": 4.127, "c": 8.785}, "sites": [["Ba", "1a", 0, 0, 0], ["Cu", "1b", 0, 0, 0.5], ["Cu", "1d", 0.5, 0.5, 0.5], ["Cu", "4i", 0, 0.5, 0.3396], ["Si", "2h", 0.5, 0.5, 0.2166]], "relaxed_in": "r²SCAN", "starting_structure": "a calculated one from the Alexandria database"}, "ground_state": {"method": "r²SCAN", "program": "dft", "energy_above_hull_meV_per_atom": 74, "magnetic_order": "none"}, "notes_on_the_results": {"notes": ["The plasma frequency is 5.72 eV in the ab plane and 3.09 along c, with a root mean square of 5.00. On their own k-mesh, these sums have 0.36 states per eV and atom at the Fermi level.", "The resistivity times λ is 10.4 × 10⁻¹⁶ Ω m² in the ab plane and 34.7 along c, with a harmonic mean of 13.6."]}, "run_times": {"this_property": ["r²SCAN single point with band energies, 2 runs (9 atoms, 294 k-points): 27 s (bands at 60 k-points) and 38 s (bands at 135 k-points) on 4 vCPUs (Intel Xeon).", "r²SCAN single point with band energies, 3 runs (9 atoms, 294 k-points): from 9 s to 17 s (both of those: bands at 320 k-points) on 16 vCPUs, summing to 36 s.", "BoltzTraP2, band interpolation and Boltzmann transport, 3 runs (9 atoms, 7 bands): from 11 s (60 irreducible k-points) to 13 s (324 irreducible k-points) on 4 vCPUs (Intel Xeon), summing to 35 s.", "Together these used 16 vCPU-minutes."]}}